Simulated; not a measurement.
{"formula": "Sc3GaAl", "space_group": "Cmcm", "property": "magnetic moments under pressure", "method": {"name": "r²SCAN, from cells of slightly less and more volume with the shape and atoms relaxed, at 0 K", "program": "dft", "known_error": "In our tests of r²SCAN on three strongly magnetic metals, the net moment's fall with pressure was within 12% of the measured one in two of them, but three times too small in YFe₂, and in 29 crystals whose d ln m/d ln V was 1 or more, another meta-GGA found no magnetic order in half, and typically differed by a factor of two in the rest."}, "notes": ["The remaining notes are on the crystal's structure and ground state.", "r²SCAN can give a metal moments that are too large, or that the real one lacks, and can choose the wrong order."], "caution": "The crystal's structure or ground state is in some doubt; see the notes after the results.", "structure": {"cell": {"a": 4.769, "b": 17.741, "c": 4.764}, "sites": [["Sc", "4c", 0, 0.0594, 0.25], ["Sc", "4c", 0, 0.2498, 0.25], ["Sc", "4c", 0, 0.4393, 0.25], ["Ga", "4c", 0, 0.654, 0.25], ["Al", "4c", 0, 0.8462, 0.25]], "relaxed_in": "r²SCAN", "starting_structure": "a calculated one from the Alexandria database"}, "values": {"log_moment_slope_with_log_volume": 0.25, "hydrostatic_bulk_modulus_GPa": 75.0}, "ground_state": {"method": "r²SCAN", "program": "dft", "energy_above_hull_meV_per_atom": 83, "magnetic_order": "ferromagnetic", "kind_of_order_is_decided_in_this_method": false}, "notes_on_the_results": {"notes": ["With 2% less and more volume (steps of 0.02 in ln V), and the shape and atoms relaxed, in the same magnetic order, the pressure changes by +1.56 and −1.44 GPa, which is a bulk modulus of 75.0 GPa. Each 1% of volume changes a by 0.31%, b by 0.38% and c by 0.31%.", "The integral of the spin density's size, which is 0.32 μB per atom, changes by −0.55% when squeezed and by +0.46% when stretched, so d ln m/d ln V is 0.25. The net moment changes by +0.008 and −0.009 μB per formula unit.", "The remaining notes are on the crystal's structure and ground state.", "The magnetic order is undecided, since the lowest states are too close to rank with confidence."]}, "run_times": {"this_property": ["r²SCAN relaxation in a fixed cell, 8 runs (10 atoms, 448 k-points, spin-polarised): from 15 s (2 steps) to 95 s (3 steps) on 16 vCPUs, summing to 5.6 min."]}}